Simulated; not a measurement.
{"formula": "LaAsO4", "space_group": "I4_1/a", "property": "point defect", "of": {"defect": "La vacancy"}, "method": {"name": "r²SCAN supercell at one k-point, searched from several starting structures in PBEsol, corrected for its size, and set against HSE06's band edges", "program": "VASP 6.6.1, with our DFT code for the band edges and the permittivity, and pydefect 0.10.1 for the correction"}, "notes": ["Charges from +3 to −3 were calculated, in a supercell of 60 atoms whose images lie 10.1 Å apart. There, at one mean-value k-point, away from Γ, VASP relaxed 58 defect structures with PBEsol, and then, with r²SCAN, the best at each charge that the defect held. A relaxation stops, often at its first step in the second functional, once it is predicted to gain under 4 meV more in the first or 8 meV in the second, and that gain is counted. One that runs out of steps may have up to 50 meV left. The size correction (after Kumagai and Oba) uses a static permittivity of 12.6 to 15.5 by axis.", "Only the nearest neighbours are listed, so longer bonds may be left out.", "The remaining notes are on the crystal's structure and ground state.", "A real form can lie above another if it is made at high pressure or temperature. DFT can also misrank two forms, as r²SCAN puts rutile above anatase, and hcp Co above bcc.", "The gap in r²SCAN is typically 20 to 30% too narrow, by our tests."], "caution": "Some of these results are doubtful; see the notes after them.", "structure": {"origin_choice": 2, "cell": {"a": 5.189, "c": 11.881}, "sites": [["La", "4a", 0, 0.25, 0.125], ["As", "4b", 0, 0.25, 0.625], ["O", "16f", 0.129, 0.0061, 0.7014]], "relaxed_in": "r²SCAN", "starting_structure": "a calculated one from the Materials Project"}, "values": {"stable_charges": null, "transition_levels": null, "formation_energy_with_fermi_level_at_valence_band_top_eV": null, "formation_energy_with_fermi_level_in_mid_gap_eV": null}, "ground_state": {"method": "r²SCAN", "program": "our DFT code", "energy_above_hull_meV_per_atom": 8, "magnetic_order": "none"}, "notes_on_the_results": {"notes": ["The band edges are HSE06's, by our DFT code, 6.3 eV apart. Aligned by the mean electrostatic potential, HSE06's valence-band top lies 0.80 eV below r²SCAN's, and its conduction-band bottom 0.52 eV above r²SCAN's, whose gap is 4.96 eV with the supercell's settings. Unless it is said below, a deep level stays put while those edges move, so its depth changes by that edge's shift.", "The defect's levels aren't settled, since at a charge of +2 and +1 the whole cell rearranged. Started from the same rearrangement, the perfect supercell gains nothing that matters in PBEsol, so the rearrangement is the defect's own, and reaches too far for this cell.", "The study goes on without counting those runs of the defect, so none of the numbers below is settled. That leaves no calculated state at a charge of +2 and +1, though one there may be stable. It may lie far lower, so any formation energy below may be far too high, and any charge beyond those that were calculated is a guess. As the Fermi level rises through the gap, the defect's charge goes from +3 to 0, then −2, then −3. (+3/0) isn't settled: at a charge of +2, a state that holds its electron may be missing. The charge of 0 may not be stable at all, since the state at a charge of +1 may lie lower. (0/−2) isn't settled: it comes out 1.60 eV above the valence-band top and 4.68 eV below the conduction-band bottom, but would move towards the trapped hole's level by as much as that one is too deep, divided by its change of charge. The crossing (0/−3) doesn't depend on that, and lies 1.72 eV above the valence-band top. (−2/−3) lies 1.95 eV above the valence-band top and 4.32 eV below the conduction-band bottom: its hole traps itself on a single O (one with 1 As and 1 La neighbours). That comes from the closed shell's own orbital, counted from the band edge, which avoids the self-interaction that spreads such a carrier. This level moves with that edge, so HSE06's shift is no part of its depth.", "At a charge of −3, its 8 nearest O (at first 2.51 to 2.54 Å away) move about 0.15 Å outwards. At a charge of 0, with one unpaired electron and 95% of the atoms' spin on two O, one O atom nearby moves 1.5 Å, and then has 1 O at 1.34 Å. At a charge of +3, one O atom nearby moves 2.6 Å, into the empty site, and then has 1 O at 1.18 Å, while one other O atom moves 2.2 Å towards the site. At a charge of −2 the defect has the trapped hole. 71% of its orbital is on one O, with 19% in all on two more O nearby. The first O's bond to As, of 1.67 Å, lengthens by 0.07 Å, and its bond to La, of 2.37 Å, lengthens by 0.35 Å. The O moves 0.27 Å relative to those neighbours.", "Formation energy, not settled: 1.34 eV with the Fermi level in mid-gap (1.92 eV at the valence-band top and −8.07 eV at the conduction-band bottom), under the conditions of growth that favour the defect most, with a chemical potential, counted from the element at 0 K, of −9.69 eV for La, in equilibrium with O₂ gas at 1000 K and 1 bar and solid AsO₂ from the Materials Project. Under the conditions that favour it least, it costs 3.71 eV more. Where the energy is below zero, the defect would form until it had moved the Fermi level.", "At a charge of −2 the defect can capture an electron from the conduction-band bottom, which frees 4.32 eV. Its luminescence isn't settled, since its levels aren't, so these numbers are only for information. The atoms then move, by 3.4 amu^½ Å in mass-weighted distance, and give 1.32 eV to phonons, so the emission peaks at 3.00 eV. Of that relaxation, 0.35 eV is the correction for the cell's size, mostly for the ions' polarisation beyond it. The motion and its forces are only those within the cell. By the forces that set off that motion, the phonons' mean energy is 55 meV, and so the Huang–Rhys factor is 24. That makes the band 0.64 eV wide at half its height in the cold, and 0.72 eV at 300 K. The two states' parabolas cross 1.7 eV up, which is the classical barrier to capture without light. Any error in HSE06's gap passes into these energies.", "At a charge of +3 and +2 at least one starting structure didn't settle, or rearranged the whole cell, and is left out. At a charge of −1 or above, the vacancy's holes can bond the anions around it in many ways. So further starting structures brought those anions together, or moved one towards the empty site. The most promising new structures, if any, were also relaxed in r²SCAN, and count where it finds them clearly lower. A still lower one isn't ruled out. Much of the conduction-band bottom lies on La, whose 4f levels r²SCAN misplaces, so the defect's levels are less sure than usual.", "These further numbers aren't settled. States at a charge of +2 and +1 aren't counted, since the whole cell rearranged. If they are counted, then by r²SCAN's own states, at +3, +2, +1, 0, −1, −2 and −3, without the trapped one, (+3/+2) lies 0.45 eV above the valence-band top, (+2/+1) lies 0.76 eV above the valence-band top and (+1/−3) lies 1.91 eV above the valence-band top.", "The remaining notes are on the crystal's structure and ground state.", "The crystal lies 8 meV per atom above another structure of this formula, one from the Materials Project in space group P2_1/c."], "on_the_method": {"known_error": "This sort of defect wasn't checked systematically, but donors' levels deeper than 0.1 eV were 0.4 eV from measured ones on average, and anion vacancies' 0.6 eV; formation energies were 0.5 eV off for Schottky and Frenkel pairs, nearly all in halides, and a like calculation of neutral oxygen vacancies was 0.8 eV off."}}, "run_times": {"this_property": ["Our DFT code, r²SCAN single point (12 atoms, 75 k-points): 8 s on 4 vCPUs (Intel Xeon).", "Our DFT code, HSE06 single point with band energies (12 atoms, 32 k-points, bands at 4 k-points): 36 s on 16 vCPUs (Intel Xeon).", "Our DFT code, r²SCAN single point with band energies (12 atoms, 128 k-points, bands at 4 k-points): 7 s on 4 vCPUs (Intel Xeon).", "Our DFT code, r²SCAN DFPT Γ-point phonons, permittivity and Born charges with their ground state (12 atoms, 75 k-points, further k-points of its own for the field's response): 13 s on 16 vCPUs (AMD EPYC).", "pydefect, finite-size charge corrections, 72 runs: 2 to 5 s each on 4 vCPUs, summing to 3.0 min.", "Its runs, timed or not, include those on the perfect crystal, and any on an element, but not those behind its hull of competing phases."]}}